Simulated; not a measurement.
{"material": "FeAl on 4H-SiC(0001)", "family": "contacts to silicon carbide", "design": {"semiconductor": "4H-SiC", "face": "(0001)", "contact": "FeAl"}, "method": "Our DFT code. The contact is strained by up to 7% to fit the semiconductor's face, in up to eight orientations. For each, the learned potential PET-MAD searches where the two crystals end and how their outer atoms lie. Cells are ranked by its interface energy plus its energy for straining 1 nm of the contact. The lowest four, of those within 0.4 J/m² of the lowest, are relaxed in r²SCAN with PAW at 480 eV. Each alternates semiconductor and contact, with no vacuum and two interfaces, which are searched separately. Unless the face is polar, its barrier is the mean of the two. The electrostatic potential in the semiconductor's middle places the bulk's HSE06 band edges against r²SCAN's Fermi level, and the result is the mean over the cells. A cell's k-mesh is shifted to leave out the zone's centre and its other high-symmetry points, so that r²SCAN's narrow gap holds the Fermi level back less. VASP supplied the edges' small steps from the k-mesh to the true extrema, and the valence edge's rise by spin–orbit coupling.", "check_against_measurements": {"summary": "This method failed its comparison with measurements on such contacts. Against 8 published barriers of cleanly laid or reacted contacts on bare 6H-SiC, it was 0.39 eV off (root mean square), and 0.18 eV too high on average. Seven more, on oxygen-covered 3C-SiC, were 0.71 eV too low. Over all 15, the difference between two contacts was 0.51 eV off, which is worse than the 0.41 eV of predicting none, and had the right sign in only 12 of 23 pairs that differ by 0.2 eV or more. Most compounds, and interface energies, are unchecked. The calculated gaps are 0.11 to 0.14 eV under the measured ones in Hara's thesis (Kyoto University). So these values are this method's, and aren't known to be a real contact's.", "properties": {}}, "no_result": "1 of its 1 cells gave no result, as their electrons didn't reach self-consistency, their distances or energies were impossible, or their runs were lost.", "run_times": ["structure search with the learned potential PET-MAD (187 atoms): 941 s on 16 vCPUs (AMD EPYC)."]}